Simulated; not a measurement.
{"material": "amorphous Ta₀.₈La₀.₂O₂.₃ on Ge", "family": "amorphous insulators on silicon, germanium and other cubic channels", "design": {"channel": "Ge", "host": "Ta", "guest": "La", "share": 0.2, "nitrogen": 0}, "what": "one periodic stack of amorphous Ta₀.₈La₀.₂O₂.₃ and Ge(001), with two interfaces", "formula": "La7Ta29Ge88O99", "method": "A stack is periodic, with two abrupt interfaces on Ge(001), and has no native oxide, interlayer, hydrogen or fixed charge. The insulator has just enough extra anions to take the electrons of the faces' cut bonds. The insulator was melted and quenched between the faces by the learned potential PET-MAD, with every mass set to 25 u, under restraints that keep the channel whole, its back bonds free of anions, the anions apart and the film unpolarised. Then r²SCAN relaxed it for up to about eight steps at one k-point, with the channel's inner planes held, and lined up the two sides by the potentials at their atoms. The insulator's edges are medians over 6 cells of the glass alone, which PET-MAD quenched and r²SCAN relaxed. They are from PBE0 with 1/ε∞ of exact exchange, in one snapshot of PET-MAD's zero-point and 300 K vibrations. The channel's edges are HSE06's at r²SCAN's lattice, with the valence edge raised as spin–orbit coupling raises r²SCAN's. The code is our DFT code, but for the channel's lattice and spin–orbit shift and the glass's ε∞, which are VASP's.", "check_against_measurements": {"summary": "This method failed its check, against internal photoemission from one group on 12 channels and photoemission from seven groups on silicon. Between channels, a change in the insulator's conduction edge over the channel's valence edge was 0.68 eV off (root mean square), where 0.5 was allowed and predicting no change gives 0.70. A change of insulator was 0.69 eV off for electrons, against 0.64, and 0.87 for holes, against 0.92. Without silica, both were about twice as far off as predicting no change. Against internal photoemission, the conduction edges of insulators other than silica lay 0.5 eV too low on silicon, on average, and 0.5 eV too high on germanium. Barriers for holes were 0.7 eV too high on average, and Al₂O₃'s and HfO₂'s on silicon 0.9 to 2.3 eV too high. Nine of the alloy channels weren't compared, SiGe among them. The channel's gap, which the barrier for electrons subtracts, is unchecked, as are the density, the permittivity and the bonds.", "properties": {}}, "caveats": ["The potential feels no long-range field, and it sets where the ions near the interface end up, and so the interface's dipole. Melting eight pairs again in r²SCAN moved their mean barriers by up to 0.7 eV, and the standard errors leave that out.", "A stack has a gap if r²SCAN gives it over 0.3 eV at its one k-point. The others are averaged in, and the mean is unsound if they are the majority.", "By our own rule, a cell is partly crystallised if its cations' strongest Bragg peak is over half a perfect crystal's. Glassy ones have 0.15 to 0.4 of it, and some lie between.", "The hybrid's gaps of these glasses can miss those of real films by about 2 eV either way. Silica's is 9.9 eV against a measured 8.9 (Afanas'ev and Stesmans, 2000)."], "this_stack": {"electron_barrier_ev": 2.342, "hole_barrier_ev": 2.729, "r2scan_gap_at_one_k_point_ev": 0.853}, "mean_of_all_stacks": {"electron_barrier_ev": 2.191, "hole_barrier_ev": 2.88, "percent_with_a_gap": 100.0}, "partly_crystallised": false, "strongest_bragg_peak_of_the_cations": 0.174, "mean_atom_of_the_channel_faces": {"bonds_to_insulator_anions": 2.0, "bonds_to_insulator_cations": 0.0, "bonds_along_the_face": 0.0, "share_with_under_four_bonds": 0.0}, "largest_force_left_ev_angstrom": 0.178, "quench_ps": 13.8, "structure_from_learned_potential": {"lattice_angstrom": [[11.361, 0.0, 0.0], [0.0, 11.361, 0.0], [0.0, 0.0, 31.877]], "sites_fractional": [["Ge", 0.019, 0.0258, 0.4412], ["Ge", 0.225, 0.2365, 0.4483], ["Ge", 0.975, 0.4949, 0.4417], ["Ge", 0.2731, 0.7668, 0.4374], ["Ge", 0.4888, 0.9759, 0.4491], ["Ge", 0.7741, 0.2821, 0.4458], ["Ge", 0.5383, 0.5133, 0.4485], ["Ge", 0.7285, 0.7371, 0.4418], ["Ge", 0.1252, 0.3804, 0.4027], ["Ge", 0.3805, 0.1301, 0.4071], ["Ge", 0.1243, 0.8779, 0.399], ["Ge", 0.3868, 0.6153, 0.4023], ["Ge", 0.6324, 0.3795, 0.3992], ["Ge", 0.875, 0.1341, 0.4007], ["Ge", 0.6212, 0.8776, 0.3994], ["Ge", 0.8685, 0.6303, 0.3975], ["Ge", 0.0021, 0.2557, 0.3566], ["Ge", 0.2558, 0.0062, 0.3581], ["Ge", 0.0001, 0.752, 0.3561], ["Ge", 0.2527, 0.5003, 0.358], ["Ge", 0.5009, 0.251, 0.3588], ["Ge", 0.7509, 0.0032, 0.3576], ["Ge", 0.5003, 0.7483, 0.3561], ["Ge", 0.7512, 0.5017, 0.354], ["Ge", 0.125, 0.125, 0.3118], ["Ge", 0.375, 0.375, 0.3118], ["Ge", 0.125, 0.625, 0.3118], ["Ge", 0.375, 0.875, 0.3118], ["Ge", 0.625, 0.125, 0.3118], ["Ge", 0.875, 0.375, 0.3118], ["Ge", 0.625, 0.625, 0.3118], ["Ge", 0.875, 0.875, 0.3118], ["Ge", 0.0, 0.0, 0.2673], ["Ge", 0.25, 0.25, 0.2673], ["Ge", 0.0, 0.5, 0.2673], ["Ge", 0.25, 0.75, 0.2673], ["Ge", 0.5, 0.0, 0.2673], ["Ge", 0.75, 0.25, 0.2673], ["Ge", 0.5, 0.5, 0.2673], ["Ge", 0.75, 0.75, 0.2673], ["Ge", 0.125, 0.375, 0.2227], ["Ge", 0.375, 0.125, 0.2227], ["Ge", 0.125, 0.875, 0.2227], ["Ge", 0.375, 0.625, 0.2227], ["Ge", 0.625, 0.375, 0.2227], ["Ge", 0.875, 0.125, 0.2227], ["Ge", 0.625, 0.875, 0.2227], ["Ge", 0.875, 0.625, 0.2227], ["Ge", 0.0, 0.25, 0.1782], ["Ge", 0.25, 0.0, 0.1782], ["Ge", 0.0, 0.75, 0.1782], ["Ge", 0.25, 0.5, 0.1782], ["Ge", 0.5, 0.25, 0.1782], ["Ge", 0.75, 0.0, 0.1782], ["Ge", 0.5, 0.75, 0.1782], ["Ge", 0.75, 0.5, 0.1782], ["Ge", 0.125, 0.125, 0.1336], ["Ge", 0.375, 0.375, 0.1336], ["Ge", 0.125, 0.625, 0.1336], ["Ge", 0.375, 0.875, 0.1336], ["Ge", 0.625, 0.125, 0.1336], ["Ge", 0.875, 0.375, 0.1336], ["Ge", 0.625, 0.625, 0.1336], ["Ge", 0.875, 0.875, 0.1336], ["Ge", 0.0045, 0.9957, 0.0902], ["Ge", 0.2584, 0.2502, 0.0884], ["Ge", 0.0047, 0.4973, 0.0915], ["Ge", 0.2576, 0.7502, 0.0867], ["Ge", 0.4984, 0.0035, 0.0888], ["Ge", 0.7515, 0.2499, 0.0882], ["Ge", 0.5031, 0.5029, 0.0833], ["Ge", 0.757, 0.7413, 0.0903], ["Ge", 0.1438, 0.3917, 0.0482], ["Ge", 0.3805, 0.1299, 0.0405], ["Ge", 0.131, 0.8806, 0.044], ["Ge", 0.3829, 0.6377, 0.0361], ["Ge", 0.6457, 0.3822, 0.0389], ["Ge", 0.8883, 0.1255, 0.0472], ["Ge", 0.6368, 0.8771, 0.0519], ["Ge", 0.8828, 0.6145, 0.0462], ["Ge", 0.0212, 0.2571, 0.0106], ["Ge", 0.2158, 0.0418, 0.9995], ["Ge", 0.0129, 0.7367, 0.0055], ["Ge", 0.2247, 0.5362, 0.9951], ["Ge", 0.5391, 0.2329, 0.9979], ["Ge", 0.7594, 0.9964, 0.0058], ["Ge", 0.5322, 0.7707, 0.9999], ["Ge", 0.8168, 0.4625, 0.9943], ["Ta", 0.0904, 0.7316, 0.8387], ["Ta", 0.3071, 0.2533, 0.5534], ["O", 0.7757, 0.7515, 0.9022], ["O", 0.0237, 0.8025, 0.8881], ["O", 0.0771, 0.075, 0.6358], ["O", 0.9202, 0.8135, 0.9718], ["Ta", 0.7821, 0.4446, 0.8263], ["Ta", 0.6082, 0.7069, 0.8313], ["O", 0.1279, 0.9323, 0.6975], ["La", 0.7154, 0.0601, 0.8222], ["Ta", 0.664, 0.6175, 0.9234], ["O", 0.8827, 0.2798, 0.7465], ["Ta", 0.2564, 0.77, 0.5409], ["La", 0.9597, 0.3623, 0.6815], ["O", 0.3714, 0.9795, 0.7806], ["O", 0.6404, 0.8585, 0.8173], ["O", 0.3291, 0.6247, 0.5629], ["O", 0.7882, 0.8054, 0.4854], ["O", 0.5263, 0.9832, 0.6056], ["O", 0.6526, 0.6984, 0.9767], ["O", 0.1177, 0.0439, 0.8602], ["O", 0.9383, 0.9878, 0.4854], ["Ta", 0.8874, 0.8668, 0.9137], ["Ta", 0.864, 0.9005, 0.5284], ["Ta", 0.1705, 0.8073, 0.6662], ["O", 0.4173, 0.8875, 0.706], ["O", 0.62, 0.5805, 0.654], ["O", 0.7121, 0.2553, 0.4963], ["Ta", 0.3532, 0.306, 0.8409], ["O", 0.1337, 0.4586, 0.6447], ["O", 0.6342, 0.4347, 0.7289], ["O", 0.8056, 0.4126, 0.6397], ["O", 0.5482, 0.7148, 0.8897], ["O", 0.5865, 0.0929, 0.7611], ["O", 0.1847, 0.1241, 0.784], ["O", 0.1873, 0.1376, 0.5597], ["O", 0.2518, 0.471, 0.947], ["O", 0.5539, 0.2374, 0.9421], ["Ta", 0.5589, 0.9037, 0.5563], ["O", 0.0547, 0.5315, 0.7179], ["Ta", 0.2537, 0.0197, 0.8279], ["O", 0.365, 0.882, 0.4546], ["O", 0.5801, 0.2867, 0.6569], ["O", 0.5384, 0.5235, 0.9358], ["O", 0.9583, 0.9947, 0.5688], ["Ta", 0.9787, 0.1155, 0.8867], ["La", 0.0613, 0.445, 0.9062], ["O", 0.0512, 0.2477, 0.9056], ["O", 0.6769, 0.6286, 0.7813], ["O", 0.307, 0.736, 0.9292], ["O", 0.9432, 0.7706, 0.7329], ["La", 0.3755, 0.5603, 0.8919], ["O", 0.1213, 0.6807, 0.5699], ["O", 0.233, 0.7091, 0.487], ["O", 0.2618, 0.9868, 0.9501], ["Ta", 0.2093, 0.5403, 0.592], ["O", 0.9802, 0.0158, 0.9324], ["O", 0.2763, 0.4102, 0.7125], ["O", 0.7245, 0.9519, 0.5513], ["O", 0.2639, 0.6329, 0.6413], ["O", 0.2935, 0.3988, 0.5786], ["O", 0.9298, 0.1626, 0.8257], ["O", 0.9358, 0.3607, 0.9786], ["O", 0.9235, 0.7621, 0.5512], ["Ta", 0.9989, 0.195, 0.7738], ["O", 0.3587, 0.9211, 0.867], ["O", 0.628, 0.1991, 0.5788], ["O", 0.8034, 0.1828, 0.903], ["O", 0.1629, 0.6141, 0.8676], ["Ta", 0.1149, 0.0048, 0.5833], ["O", 0.5909, 0.7627, 0.5812], ["O", 0.2337, 0.7027, 0.7109], ["O", 0.7537, 0.9733, 0.9495], ["La", 0.6809, 0.2429, 0.7176], ["O", 0.5986, 0.057, 0.8814], ["O", 0.6291, 0.633, 0.464], ["O", 0.3445, 0.1526, 0.716], ["O", 0.8231, 0.6686, 0.6284], ["Ta", 0.6009, 0.3163, 0.5347], ["O", 0.6507, 0.1139, 0.994], ["Ta", 0.6716, 0.1184, 0.9265], ["O", 0.8286, 0.5983, 0.7104], ["Ta", 0.1994, 0.5405, 0.6909], ["La", 0.3479, 0.7696, 0.7667], ["O", 0.8291, 0.541, 0.5596], ["Ta", 0.9723, 0.6014, 0.5448], ["Ta", 0.2351, 0.2626, 0.7428], ["O", 0.7968, 0.5203, 0.9436], ["O", 0.4551, 0.2328, 0.5286], ["O", 0.0674, 0.4754, 0.5663], ["O", 0.2134, 0.8809, 0.6139], ["O", 0.4541, 0.6706, 0.8169], ["O", 0.1225, 0.6491, 0.783], ["O", 0.4988, 0.6617, 0.7202], ["O", 0.8785, 0.4934, 0.7812], ["O", 0.25, 0.2964, 0.4983], ["O", 0.6282, 0.4387, 0.5734], ["Ta", 0.5326, 0.1602, 0.626], ["O", 0.3817, 0.1923, 0.6062], ["O", 0.6911, 0.5607, 0.8598], ["Ta", 0.3642, 0.8813, 0.9232], ["O", 0.1928, 0.8524, 0.8168], ["O", 0.8988, 0.4167, 0.8632], ["O", 0.5314, 0.4281, 0.4941], ["O", 0.0344, 0.7303, 0.6564], ["O", 0.3461, 0.1435, 0.8536], ["O", 0.9338, 0.6994, 0.8177], ["Ta", 0.4549, 0.0366, 0.7295], ["Ta", 0.6498, 0.5924, 0.7228], ["O", 0.109, 0.3292, 0.7757], ["O", 0.8547, 0.9739, 0.8679], ["O", 0.4734, 0.3936, 0.8597], ["O", 0.3946, 0.8555, 0.545], ["O", 0.7127, 0.3047, 0.8132], ["O", 0.5532, 0.073, 0.6801], ["O", 0.8897, 0.9209, 0.669], ["O", 0.5479, 0.9809, 0.4991], ["O", 0.0958, 0.2058, 0.7093], ["O", 0.1253, 0.1228, 0.4622], ["O", 0.8823, 0.3844, 0.4629], ["O", 0.0986, 0.6256, 0.9787], ["O", 0.9998, 0.5817, 0.4874], ["O", 0.6971, 0.7801, 0.6927], ["La", 0.5262, 0.7758, 0.6536], ["O", 0.9579, 0.0501, 0.7465], ["Ta", 0.8566, 0.7533, 0.6787], ["O", 0.3569, 0.3092, 0.7821], ["Ta", 0.7285, 0.5279, 0.6125], ["Ta", 0.9636, 0.6305, 0.763], ["O", 0.4944, 0.8813, 0.9612], ["O", 0.1269, 0.1638, 0.9852], ["Ta", 0.981, 0.0517, 0.6856], ["O", 0.871, 0.1698, 0.6746], ["O", 0.2335, 0.391, 0.8637], ["O", 0.1525, 0.9004, 0.5362]]}, "structure_after_r2scan": {"lattice_angstrom": [[11.361, 0.0, 0.0], [0.0, 11.361, 0.0], [0.0, 0.0, 31.877]], "sites_fractional": [["Ge", 0.0141, 0.0178, 0.4417], ["Ge", 0.2177, 0.2329, 0.4449], ["Ge", 0.9741, 0.4825, 0.4459], ["Ge", 0.2715, 0.7617, 0.4401], ["Ge", 0.4849, 0.9704, 0.4486], ["Ge", 0.7659, 0.275, 0.444], ["Ge", 0.5354, 0.5144, 0.4457], ["Ge", 0.7268, 0.7341, 0.4405], ["Ge", 0.1195, 0.3776, 0.4015], ["Ge", 0.3803, 0.1286, 0.408], ["Ge", 0.1219, 0.8707, 0.401], ["Ge", 0.3821, 0.6151, 0.4023], ["Ge", 0.6309, 0.379, 0.3979], ["Ge", 0.8699, 0.1257, 0.4014], ["Ge", 0.6184, 0.8743, 0.3989], ["Ge", 0.8728, 0.6246, 0.4009], ["Ge", 0.9961, 0.2508, 0.3563], ["Ge", 0.2538, 0.0027, 0.3589], ["Ge", 0.9984, 0.7483, 0.3563], ["Ge", 0.2497, 0.4986, 0.3572], ["Ge", 0.4988, 0.2491, 0.3579], ["Ge", 0.7476, 0.9994, 0.3565], ["Ge", 0.4976, 0.7459, 0.3555], ["Ge", 0.7536, 0.5023, 0.3543], ["Ge", 0.125, 0.125, 0.3118], ["Ge", 0.375, 0.375, 0.3118], ["Ge", 0.125, 0.625, 0.3118], ["Ge", 0.375, 0.875, 0.3118], ["Ge", 0.625, 0.125, 0.3118], ["Ge", 0.875, 0.375, 0.3118], ["Ge", 0.625, 0.625, 0.3118], ["Ge", 0.875, 0.875, 0.3118], ["Ge", 0.0, 0.0, 0.2673], ["Ge", 0.25, 0.25, 0.2673], ["Ge", 0.0, 0.5, 0.2673], ["Ge", 0.25, 0.75, 0.2673], ["Ge", 0.5, 0.0, 0.2673], ["Ge", 0.75, 0.25, 0.2673], ["Ge", 0.5, 0.5, 0.2673], ["Ge", 0.75, 0.75, 0.2673], ["Ge", 0.125, 0.375, 0.2227], ["Ge", 0.375, 0.125, 0.2227], ["Ge", 0.125, 0.875, 0.2227], ["Ge", 0.375, 0.625, 0.2227], ["Ge", 0.625, 0.375, 0.2227], ["Ge", 0.875, 0.125, 0.2227], ["Ge", 0.625, 0.875, 0.2227], ["Ge", 0.875, 0.625, 0.2227], ["Ge", 0.0, 0.25, 0.1782], ["Ge", 0.25, 0.0, 0.1782], ["Ge", 0.0, 0.75, 0.1782], ["Ge", 0.25, 0.5, 0.1782], ["Ge", 0.5, 0.25, 0.1782], ["Ge", 0.75, 0.0, 0.1782], ["Ge", 0.5, 0.75, 0.1782], ["Ge", 0.75, 0.5, 0.1782], ["Ge", 0.125, 0.125, 0.1336], ["Ge", 0.375, 0.375, 0.1336], ["Ge", 0.125, 0.625, 0.1336], ["Ge", 0.375, 0.875, 0.1336], ["Ge", 0.625, 0.125, 0.1336], ["Ge", 0.875, 0.375, 0.1336], ["Ge", 0.625, 0.625, 0.1336], ["Ge", 0.875, 0.875, 0.1336], ["Ge", 0.0042, 0.9956, 0.0891], ["Ge", 0.2544, 0.2501, 0.0889], ["Ge", 0.0002, 0.4996, 0.0912], ["Ge", 0.2523, 0.7527, 0.0858], ["Ge", 0.4939, 0.0062, 0.0898], ["Ge", 0.75, 0.2479, 0.0882], ["Ge", 0.4993, 0.5039, 0.0842], ["Ge", 0.7533, 0.7423, 0.0912], ["Ge", 0.1318, 0.3831, 0.0482], ["Ge", 0.3668, 0.1235, 0.0402], ["Ge", 0.1254, 0.8806, 0.04], ["Ge", 0.3716, 0.6316, 0.036], ["Ge", 0.6354, 0.3766, 0.0401], ["Ge", 0.8808, 0.1195, 0.0457], ["Ge", 0.6259, 0.8734, 0.0537], ["Ge", 0.8747, 0.6167, 0.0457], ["Ge", 0.0138, 0.2483, 0.0081], ["Ge", 0.2146, 0.0346, 0.9918], ["Ge", 0.0013, 0.7368, 0.003], ["Ge", 0.2076, 0.5278, 0.9965], ["Ge", 0.5232, 0.228, 0.0015], ["Ge", 0.7414, 0.994, 0.0072], ["Ge", 0.5161, 0.7698, 0.0025], ["Ge", 0.804, 0.4578, 0.9972], ["Ta", 0.0563, 0.7141, 0.8296], ["Ta", 0.2822, 0.2596, 0.5494], ["O", 0.7362, 0.7479, 0.9024], ["O", 0.9808, 0.7937, 0.8766], ["O", 0.0706, 0.0873, 0.6346], ["O", 0.9127, 0.7933, 0.9634], ["Ta", 0.7314, 0.453, 0.8255], ["Ta", 0.5514, 0.6912, 0.8344], ["O", 0.1049, 0.9394, 0.6971], ["La", 0.6683, 0.0909, 0.8251], ["Ta", 0.6418, 0.6137, 0.9278], ["O", 0.8465, 0.2802, 0.7414], ["Ta", 0.2569, 0.7595, 0.5443], ["La", 0.9751, 0.341, 0.6589], ["O", 0.3462, 0.9866, 0.7797], ["O", 0.5556, 0.8275, 0.8055], ["O", 0.3275, 0.6386, 0.5814], ["O", 0.7884, 0.8031, 0.4841], ["O", 0.5128, 0.9773, 0.6041], ["O", 0.6383, 0.6959, 0.9804], ["O", 0.0743, 0.0319, 0.8546], ["O", 0.9427, 0.9832, 0.4888], ["Ta", 0.8591, 0.858, 0.909], ["Ta", 0.8631, 0.8892, 0.529], ["Ta", 0.1476, 0.8056, 0.6693], ["O", 0.4017, 0.8934, 0.7054], ["O", 0.5931, 0.5694, 0.6562], ["O", 0.6959, 0.2513, 0.4935], ["Ta", 0.3139, 0.2867, 0.849], ["O", 0.1674, 0.4447, 0.6554], ["O", 0.5847, 0.41, 0.7272], ["O", 0.7819, 0.4037, 0.6466], ["O", 0.5015, 0.7357, 0.892], ["O", 0.568, 0.0969, 0.7577], ["O", 0.1586, 0.1165, 0.7833], ["O", 0.1713, 0.1344, 0.5558], ["O", 0.2229, 0.4594, 0.9483], ["O", 0.522, 0.2226, 0.9459], ["Ta", 0.5575, 0.8978, 0.5559], ["O", 0.002, 0.5189, 0.7077], ["Ta", 0.2189, 0.0046, 0.826], ["O", 0.3558, 0.8847, 0.4544], ["O", 0.5649, 0.2882, 0.6449], ["O", 0.505, 0.5369, 0.9396], ["O", 0.9577, 0.973, 0.5724], ["Ta", 0.9381, 0.1029, 0.8796], ["La", 0.0201, 0.4388, 0.9039], ["O", 0.9957, 0.2414, 0.8993], ["O", 0.6264, 0.5857, 0.7881], ["O", 0.2875, 0.7317, 0.9316], ["O", 0.9128, 0.7599, 0.7277], ["La", 0.3365, 0.5481, 0.8944], ["O", 0.1181, 0.6597, 0.5687], ["O", 0.2438, 0.6958, 0.4902], ["O", 0.2708, 0.9807, 0.9444], ["Ta", 0.199, 0.5409, 0.6034], ["O", 0.9451, 0.0064, 0.927], ["O", 0.2396, 0.4291, 0.7332], ["O", 0.7249, 0.9433, 0.5519], ["O", 0.2365, 0.6414, 0.6533], ["O", 0.2622, 0.4066, 0.5746], ["O", 0.881, 0.156, 0.8206], ["O", 0.9222, 0.359, 0.9792], ["O", 0.9132, 0.7439, 0.5513], ["Ta", 0.958, 0.2005, 0.7698], ["O", 0.3188, 0.8969, 0.8618], ["O", 0.6, 0.1833, 0.5711], ["O", 0.7506, 0.1695, 0.8987], ["O", 0.125, 0.6075, 0.8647], ["Ta", 0.1127, 0.0013, 0.5851], ["O", 0.5854, 0.7567, 0.5813], ["O", 0.1979, 0.7149, 0.7202], ["O", 0.729, 0.9639, 0.9518], ["La", 0.6704, 0.2361, 0.7041], ["O", 0.5521, 0.0315, 0.8861], ["O", 0.6249, 0.6333, 0.463], ["O", 0.3188, 0.1642, 0.7184], ["O", 0.8037, 0.6496, 0.63], ["Ta", 0.5827, 0.3126, 0.5311], ["O", 0.6368, 0.1126, 0.9965], ["Ta", 0.6336, 0.0996, 0.9287], ["O", 0.7691, 0.611, 0.7137], ["Ta", 0.1646, 0.548, 0.705], ["La", 0.3485, 0.7792, 0.7681], ["O", 0.8119, 0.5218, 0.5635], ["Ta", 0.9573, 0.5831, 0.5521], ["Ta", 0.2063, 0.2604, 0.75], ["O", 0.7677, 0.5124, 0.9468], ["O", 0.4293, 0.2409, 0.5241], ["O", 0.0328, 0.4777, 0.5928], ["O", 0.2054, 0.8814, 0.6184], ["O", 0.4027, 0.6398, 0.8219], ["O", 0.0775, 0.6111, 0.777], ["O", 0.4715, 0.6582, 0.721], ["O", 0.829, 0.4801, 0.7778], ["O", 0.2239, 0.3006, 0.4949], ["O", 0.6109, 0.4257, 0.5731], ["Ta", 0.5059, 0.1563, 0.6201], ["O", 0.3558, 0.195, 0.6021], ["O", 0.642, 0.5585, 0.866], ["Ta", 0.3689, 0.8588, 0.9169], ["O", 0.1568, 0.8377, 0.8089], ["O", 0.8554, 0.4429, 0.8617], ["O", 0.5209, 0.4305, 0.4916], ["O", 0.0111, 0.7393, 0.6535], ["O", 0.2998, 0.1225, 0.8584], ["O", 0.8951, 0.69, 0.8097], ["Ta", 0.4309, 0.0456, 0.7286], ["Ta", 0.6076, 0.566, 0.7256], ["O", 0.0724, 0.3192, 0.7833], ["O", 0.8096, 0.9675, 0.8649], ["O", 0.4354, 0.3672, 0.8705], ["O", 0.3943, 0.8463, 0.5438], ["O", 0.672, 0.3051, 0.8198], ["O", 0.5195, 0.0861, 0.6768], ["O", 0.8726, 0.9218, 0.6638], ["O", 0.5474, 0.9718, 0.4984], ["O", 0.0725, 0.2165, 0.7114], ["O", 0.1251, 0.1144, 0.4587], ["O", 0.8788, 0.369, 0.4621], ["O", 0.0846, 0.6184, 0.9809], ["O", 0.0008, 0.5434, 0.4971], ["O", 0.6704, 0.8066, 0.6799], ["La", 0.4932, 0.7645, 0.6506], ["O", 0.93, 0.0522, 0.7413], ["Ta", 0.8247, 0.758, 0.6755], ["O", 0.3287, 0.2945, 0.7909], ["Ta", 0.7045, 0.5129, 0.6159], ["Ta", 0.9148, 0.6119, 0.757], ["O", 0.4777, 0.8773, 0.9648], ["O", 0.1176, 0.1564, 0.9803], ["Ta", 0.9647, 0.0459, 0.6827], ["O", 0.8614, 0.169, 0.6664], ["O", 0.1961, 0.3828, 0.8674], ["O", 0.1556, 0.8895, 0.5396]]}, "definitions": "The barrier for holes is the channel's valence edge less the insulator's, and that for electrons is the insulator's conduction edge less the channel's. By our own rule, the glass's valence edge passes over one filled level for every 20 anions, which in oxides usually puts it 0.2 to 0.7 eV under the highest, and with nitrogen can put it further. Its conduction edge passes over up to as many empty levels that are spread over fewer than ten atoms.", "run_times": ["r²SCAN and HSE06 on the channel's crystal in our DFT code (8 atoms): 44 s on 16 vCPUs (Intel Xeon).", "melt, quench and vibrations of the glass with PET-MAD, 6 runs (99 atoms): 1,501 to 2,446 s each on 4 vCPUs (AMD EPYC).", "r²SCAN relaxation of the glass in our DFT code, 6 runs (99 atoms): 170 to 598 s each on 16 vCPUs (AMD EPYC, Intel Xeon).", "levels of the glass in our DFT code, once with HSE06 and twice with dielectric-dependent PBE0, 6 runs (99 atoms): 294 to 474 s each on 16 vCPUs (AMD EPYC, Intel Xeon).", "melt and quench of the insulator on the channel with PET-MAD, 10 runs (223 atoms): 635 to 1,416 s each on 16 vCPUs (AMD EPYC, Intel Xeon).", "r²SCAN relaxation of the stack in our DFT code, 10 runs (223 atoms): 253 to 836 s each on 16 vCPUs (AMD EPYC, Intel Xeon)."]}